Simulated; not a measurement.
{"formula": "AgCuInGaTe4", "space_group": "I-4", "property": "point defect", "of": {"defect": "Te vacancy"}, "method": {"name": "DD-RSH-CAM supercell at one k-point, with the atoms held where r²SCAN+rVV10 left them after a search in PBEsol, and corrected for its size", "program": "VASP 6.6.1, with our DFT code for the band gap and the permittivities, and pydefect 0.10.1 for the correction", "known_error": "Seven anion vacancies' levels were 0.2 eV from measured ones on average."}, "notes": ["Charges from +2 to −2 were calculated, in a supercell of 48 atoms whose images lie 11.6 Å apart. There, at one mean-value k-point, away from Γ, VASP relaxed 13 defect structures with PBEsol, and then, with r²SCAN+rVV10, the best at each charge that the defect held. A relaxation stops, often at its first step in the second functional, once it is predicted to gain under 4 meV more in the first or 8 meV in the second, and that gain is counted. One that runs out of steps may have up to 50 meV left. The size correction (after Kumagai and Oba) uses a static permittivity of 12.8 to 13.4 by axis.", "Only the nearest neighbours are listed, so longer bonds may be left out.", "The remaining notes are on the crystal's structure and ground state.", "r²SCAN+rVV10 puts Cu's and Ag's filled d levels too high, so such a compound's gap is typically 0.6 to 1.1 eV too narrow, and can close.", "With spin–orbit coupling a gap in r²SCAN+rVV10 is usually too narrow, so it needn't be nearer the real one than the gap without."], "caution": "Some of these results are doubtful; see the notes after them.", "values": {"host_band_gap_eV": 1.4, "stable_charges": [2, 0, -1, -2], "transition_levels": [{"charges": "+2/0", "above_valence_band_eV": 0.12, "below_conduction_band_eV": 1.28}, {"charges": "0/-1", "above_valence_band_eV": 0.91, "below_conduction_band_eV": 0.49}, {"charges": "-1/-2", "above_valence_band_eV": 1.14, "below_conduction_band_eV": 0.26}]}, "structure": {"cell": {"a": 6.256, "c": 12.25}, "sites": [["Ag", "2a", 0, 0, 0], ["Cu", "2c", 0, 0.5, 0.25], ["In", "2d", 0, 0.5, 0.75], ["Ga", "2b", 0, 0, 0.5], ["Te", "8g", 0.2241, 0.2581, 0.3744]], "relaxed_in": "r²SCAN+rVV10", "starting_structure": "a calculated one from the Materials Project"}, "ground_state": {"method": "r²SCAN+rVV10", "program": "our DFT code", "energy_above_hull_meV_per_atom": 5, "magnetic_order": "none"}, "notes_on_the_results": {"notes": ["VASP then ran DD-RSH-CAM on five of the defect's structures and on the perfect cell, with the atoms held. Those are the states that were stable in r²SCAN or might become so, and the hybrid hasn't tested any other charge. The valence-band top is the perfect cell's highest level, moved by r²SCAN's step from its k-point to the true top, and the gap of 1.4 eV is DD-RSH-CAM's by our DFT code. These values leave out spin–orbit coupling, which narrows the ground state's gap by 0.18 eV. DD-RSH-CAM's share of exact exchange falls from 100% at short range to 9% at long range, which is the inverse of the crystal's electronic permittivity, and is half way between at 0.4 Å. In our tests DD-RSH-CAM gives Cu₂O its measured gap, but makes those of CuCl, CuBr and CuI 0.5 to 0.8 eV too wide.", "As the Fermi level rises through the gap, the defect's charge goes from +2 to 0, then −1, then −2. (+2/0) lies 0.12 eV above the valence-band top and 1.28 eV below the conduction-band bottom. It takes more than one electron at once (negative U), and there the charge +1 lies 0.85 eV higher. (0/−1) lies 0.91 eV above the valence-band top and 0.49 eV below the conduction-band bottom. (−1/−2) lies 1.14 eV above the valence-band top and 0.26 eV below the conduction-band bottom.", "Counting from the valence-band top, the study from r²SCAN+rVV10's energies, in HSE06's gap of 1.1 eV, has (0/−2) at 0.76 eV. That puts (0/−2) 0.35 eV below HSE06's conduction-band bottom.", "At a charge of +2, its nearest Cu (at first 2.57 Å away) moves about 0.65 Å outwards, its nearest Ga (at first 2.63 Å away) moves about 0.6 Å outwards, its nearest Ag (at first 2.76 Å away) moves about 0.55 Å outwards, and its nearest In (at first 2.81 Å away) moves about 0.7 Å outwards. At a charge of 0, its nearest Cu (at first 2.57 Å away) moves about 0.6 Å outwards, its nearest Ga (at first 2.63 Å away) moves about 0.45 Å inwards, its nearest Ag (at first 2.76 Å away) moves about 0.45 Å outwards, and its nearest In (at first 2.81 Å away) moves about 0.8 Å inwards. At a charge of −1, with one unpaired electron and 56% of the atoms' spin on one Ga, one In and two Te, one Ag atom nearby moves 1.3 Å towards the site, and then has 1 Ga at 2.65 Å, 1 In at 2.85 Å and 2 Te at 2.99 to 3.03 Å. At a charge of −2, one Ag atom nearby moves 1.2 Å towards the site, and then has 1 Ga at 2.61 Å, 1 In at 2.84 Å and 2 Te at 2.96 to 3.02 Å.", "That near the valence-band top, and at so high a charge, (+2/0) may not lie in the gap at all, given the error of the correction for the cell's size. That near the conduction-band bottom, and at so high a charge, (−1/−2) may not lie in the gap at all, given the error of the correction for the cell's size.", "The charge −1 is stable by only 0.11 eV, which is within this method's error, so it may not be stable at all."]}, "run_times": {"this_property": ["Our DFT code, r²SCAN DFPT permittivity and Born charges with their ground state (8 atoms, 144 k-points, further k-points of its own for the field's response): 2.1 min on 16 vCPUs (AMD EPYC).", "Our DFT code, RPA@r²SCAN dielectric matrix at one q-point with its ground state (8 atoms, 4 k-points, 1,000 empty bands, 150 eV screening cutoff): 26 s on 16 vCPUs (AMD EPYC).", "Our DFT code, DD-RSH-CAM single point (8 atoms, 75 k-points): 73 s on 16 vCPUs (AMD EPYC).", "Our DFT code, DD-RSH-CAM's screened stand-in single point with band energies (8 atoms, 75 k-points, bands at 1 k-point): 1.8 min on 16 vCPUs (AMD EPYC).", "Our DFT code, r²SCAN single point, 2 runs (8 atoms): 13 s (36 k-points) and 27 s (144 k-points) on 4 vCPUs (Intel Xeon Platinum 8488C).", "Our DFT code, r²SCAN single point with band energies, 3 runs (8 atoms): from 14 s (5×5×5 k-mesh, bands at 3 k-points) to 46 s (75 k-points, bands at 4 k-points) on 4 vCPUs, summing to 1.7 min.", "Our DFT code, HSE06 single point with band energies (8 atoms, 75 k-points, bands at 1 k-point): 69 s on 16 vCPUs (Intel Xeon).", "Our DFT code, r²SCAN DFPT Γ-point phonons, permittivity and Born charges with their ground state (8 atoms, 144 k-points, further k-points of its own for the field's response): 2.8 min on 16 vCPUs (Intel Xeon).", "pydefect, finite-size charge corrections, 20 runs: 2 to 3 s each on 4 vCPUs, summing to 51 s.", "Its runs, timed or not, include those on the perfect crystal, and the semilocal search for the defect's structures."]}}